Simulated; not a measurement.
{"formula": "HoAu3", "space_group": "Pmmn", "property": "an error bar on a formation energy", "method": {"name": "BEEF-vdW's ensemble, starting from the crystal as relaxed in r²SCAN", "program": "VASP 6.6.1", "settings": {"compare": "elements"}, "run_in": "BEEF-vdW", "as_run": ["Energies in BEEF-vdW, by VASP. Each spread is one standard deviation over its ensemble of functionals, with the structures and densities held.", "The crystal was relaxed again in BEEF-vdW, and its volume grew by 5.7%."], "by_quantity": ["formation energy: BEEF-vdW, with its ensemble's spread"], "in_general": "The crystal, its elements and competing phases are relaxed in BEEF-vdW, which has an ensemble of variants (Wellendorff et al., 2012). All variants are GGAs with the same dispersion, so their spread misses shared errors. Of our 124 nonmagnetic compounds, 65% had a measured enthalpy within one spread. BEEF-vdW's formation enthalpies averaged 0.18 eV per atom too shallow for insulators, 0.12 for carbides, nitrides and borides, and about right for intermetallics. VASP gives the energies, their parts, forces and stresses, and ASE makes the ensemble's members from the parts. Our own scripts step the structures to their minima, take differences between phases, and work out the members' spread and shares.", "caveats": ["Our PAW files hold the 4f electrons of Ho in the core, as those of a trivalent ion, so its 4f moments and levels are left out unless a method treats that shell by name."]}, "notes": ["Energies in BEEF-vdW, by VASP. Each spread is one standard deviation over its ensemble of functionals, with the structures and densities held.", "It wasn't set against any competing phase."], "structure": {"origin_choice": 2, "cell": {"a": 4.994, "b": 6.124, "c": 5.097}, "sites": [["Ho", "2a", 0.25, 0.25, 0.1559], ["Au", "2b", 0.25, 0.75, 0.1655], ["Au", "4e", 0.25, -0.0066, 0.6613]], "relaxed_in": "r²SCAN", "starting_structure": "a measured one from the Crystallography Open Database"}, "values": {"formation_energy_in_BEEF-vdW_in_eV_per_atom": -0.716, "spread_of_the_formation_energy_over_BEEF-vdW's_ensemble_in_eV_per_atom": 0.104}, "notes_on_the_results": {"notes": ["The crystal was relaxed again in BEEF-vdW, and its volume grew by 5.7%.", "Formation energy: −0.716 eV per atom, with a spread of 0.104, from hcp Ho (space group P6_3/mmc) and fcc Au (space group Fm-3m)."], "on_the_method": {"uncertainty_of_the_calculation": {"formation energy": "0.1 eV per atom"}}}, "run_times": {"this_calculation": ["VASP, BEEF-vdW single point, 2 runs (8 atoms): 34 s (36 k-points, light settings) and 2.4 min (256 k-points) on 16 vCPUs (AMD EPYC).", "The learned potential PET-OMat, finite-difference Hessian to precondition DFT's relaxation, 2 runs (8 atoms): 10 s each on 4 vCPUs (Intel Xeon).", "VASP, BEEF-vdW relaxation, 2 runs (8 atoms): 6.2 min (120 k-points, 6 steps) and 7.9 min (256 k-points, 4 steps) on 16 vCPUs (AMD EPYC).", "VASP, BEEF-vdW single point with its error ensemble, 3 runs: from 13 s (1 atom, 18×18×18 k-mesh) to 2.2 min (8 atoms, 256 k-points) on 16 vCPUs, summing to 2.8 min.", "Together these used 5.3 vCPU-hours."]}}